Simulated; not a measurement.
{"formula": "LaGaO2S", "space_group": "P4mm", "property": "band gap", "method": {"name": "HSE06, without phonons or spin–orbit coupling, but for the values that name the coupling", "program": "dft", "known_error": "In our tests on 150 semiconductors to which it gave 1 to 4 eV, HSE06 missed the measured gap by 0.3 eV on average, and was up to about 1 eV too narrow in ionic ones."}, "notes": ["In our tests on 16 gaps under 4 eV, HSE06 with the coupling was 0.2 eV narrower than measured on average, and it can be 1 eV narrower in an ionic crystal."], "structure": {"cell": {"a": 3.858, "c": 5.664}, "sites": [["La", "1a", 0, 0, 0], ["Ga", "1b", 0.5, 0.5, 0.3632], ["O", "2c", 0.5, 0, 0.2541], ["S", "1b", 0.5, 0.5, 0.7605]], "relaxed_in": "r²SCAN", "starting_structure": "a calculated one from the Open Quantum Materials Database"}, "values": {"band_gap_eV": 2.54, "gap_type": "direct", "valence_top_at": "Γ", "conduction_bottom_at": "Γ", "least_direct_gap_eV": 2.54, "band_gap_with_spin_orbit_eV": 2.48}, "ground_state": {"method": "r²SCAN", "program": "dft", "energy_above_hull_meV_per_atom": 80, "band_gap_eV": 1.83, "magnetic_order": "none"}, "notes_on_the_results": {"notes": ["The gap with spin–orbit coupling is HSE06's, less the 0.06 eV that the coupling takes from the gap in r²SCAN on this structure."]}, "run_times": {"this_property": ["HSE06 single point with band energies (5 atoms, 108 k-points, bands at 2 k-points): 11 s on 16 vCPUs (AMD EPYC).", "r²SCAN+SOC single point with band energies (5 atoms, 100 k-points, with a search for the band edges over many further k-points): 10 s on 16 vCPUs (AMD EPYC).", "Together these used 5.6 vCPU-minutes.", "Of these, the runs added for a study of the band edges with spin–orbit coupling (methods run: r²SCAN+SOC) used 2.7 vCPU-minutes.", "A calculation may also rest on runs that weren't added for it."]}}